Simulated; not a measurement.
{"formula": "Ni2TeO6", "space_group": "P4_2/mnm", "property": "electric field gradients and quadrupole couplings", "method": {"name": "r²SCAN+U (U = 2.4 eV on Ni)", "program": "our DFT code", "known_error": "In our tests on 74 crystals, none a known magnet or with a U, 83 quadrupole couplings lay typically 10% from the measured ones, but small ones can be far off, and in four salts with nearly degenerate d orbitals Fe's Mössbauer splittings were mostly 1.6 to 3 times too large."}, "notes": ["The gradients are for atoms at rest. Vzz is the tensor's principal value of largest size. A coupling is the size of eQVzz/h, for the isotope's tabulated quadrupole moment Q (Stone, IAEA, INDC(NDS)-0833, 2021). A site's number counts its element's sites in the structure's order.", "Spin–orbit coupling is left out, which can move the gradients at and beside Te. In our tests it moved some heavy elements' by next to nothing, and Bi's in Bi₂Se₃ by over half.", "The gradient at Ni is less sure than the known error says. In our repeats of gradients over 0.3 × 10²¹ V/m² that passed our other checks, our DFT code's and VASP's sizes differed by over a quarter at 17 of 48 sites of Ni and 12 of 44 of Ir, against 4% of all others.", "The gradients are those of the magnetic state, whose order, uneven filling of the orbitals or slight distortion can give a site a gradient or an asymmetry that the structure's symmetry forbids. Where it makes a site's atoms differ, the largest is given. An NQR line leaves out the hyperfine field of that order, which would split it.", "The remaining notes are on the crystal's structure and ground state.", "r²SCAN+U can choose the wrong magnetic order, or give one to a crystal that really has none."], "caution": "Some of these results are doubtful; see the notes after them.", "values": {"sites": {"Ni": {"Vzz_1e21_V_per_m2": -2.24, "asymmetry": 0.21, "isotope": "61Ni", "quadrupole_coupling_size_MHz": 8.77, "highest_NQR_line_MHz": 4.42}, "Te": {"Vzz_1e21_V_per_m2": -5.91, "asymmetry": 0.43}, "O1": {"Vzz_1e21_V_per_m2": -13.7, "asymmetry": 0.61, "Vzz_axis": "at right angles to c", "isotope": "17O", "quadrupole_coupling_size_MHz": 8.5, "highest_NQR_line_MHz": 2.4}, "O2": {"Vzz_1e21_V_per_m2": -15.8, "asymmetry": 0.13, "Vzz_axis": "at right angles to c", "isotope": "17O", "quadrupole_coupling_size_MHz": 9.81, "highest_NQR_line_MHz": 2.93}}}, "structure": {"cell": {"a": 4.527, "c": 8.891}, "sites": [["Ni", "4e", 0, 0, 0.3334], ["Te", "2a", 0, 0, 0], ["O", "4f", 0.3047, 0.3047, 0], ["O", "8j", 0.3086, 0.3086, 0.3329]], "relaxed_in": "r²SCAN+U (U = 2.4 eV on Ni)", "starting_structure": "a guess, made by putting other elements into another crystal's structure, and relaxing or resizing it with learned potentials"}, "ground_state": {"method": "r²SCAN+U", "program": "our DFT code", "energy_above_hull_meV_per_atom": 69, "magnetic_order": "ferromagnetic", "kind_of_order_is_decided_in_this_method": false}, "notes_on_the_results": {"notes": ["By Löwdin's projections, O1's p orbital along the axis of Vzz holds 1.90 electrons, and the two across it 1.58 each on average; O2's p orbital along the axis of Vzz holds 1.91 electrons, and the two across it 1.55 each on average. These counts move charge from anions to cations, so they compare only between sites with like neighbours, and to about 0.03 electron. In our tests such counts followed large changes of a gradient, but not always those of about 10%.", "At Ni and Te, a coarser mesh of k-points may change the gradient by up to a quarter, or by 0.04 × 10²¹ V/m² where it is small.", "The remaining notes are on the crystal's structure and ground state.", "The magnetic order is undecided, since the lowest states are too close to rank with confidence.", "The electrons with a U may settle in several states, and this is the lowest that a search found in this cell.", "The crystal comes out as a metal with its U, which suits insulators: a U favours moments, and an order of charges or orbitals that would open a gap can be missed."]}, "run_times": {"this_property": ["Our DFT code, r²SCAN+U single point with electric field gradients, 2 runs (18 atoms, spin-polarised): 51 s (486 k-points) and 71 s (980 k-points) on 16 vCPUs (Intel Xeon).", "Our DFT code, r²SCAN+U single point (18 atoms, 486 k-points, spin-polarised): 51 s on 16 vCPUs (Intel Xeon).", "Together these used 46 vCPU-minutes."]}}